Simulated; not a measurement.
{"material": "Tl(0001) on HfO₂(100) (polar orthorhombic hafnia structure)", "family": "metal films on oxides and halides", "design": {"metal": "Tl(0001)", "substrate": "o-HfO2(100)"}, "interface": "Tl(0001) on HfO₂(100) (polar orthorhombic hafnia structure)", "metal_structure": "hcp", "model": "A clean film on a clean face, at 0 K. It is strained to a common cell with at least six of its atoms to a layer, and never to a smaller one or a multiple of that, even where the two lattices match, so it usually meets the face at many different sites. The work of adhesion is the work to part them, or twice the metal's surface energy if that is less. The contact angle follows from it by the Young–Dupré equation.", "method": "r²SCAN+rVV10 with PAW at 450 eV, in the DFT code. The learned potential PET-MAD searched for the face's reconstruction and the film's placing, and DFT relaxed the lowest that it found, with the ceramic's lower half held and the film's outer layers rigid. There is no dipole correction. Each material's crystal and surface energy, and an insulator's band edges, were calculated once beforehand, and aren't among this design's timed runs.", "check_against_measurements": {"summary": "The work of adhesion was compared with published wetting, mostly read at second hand (Harding 1970, Ogino 1973, Li 1992, Gladkikh 2015, and others). Nearly all is of liquid drops, whose works were divided by 0.78, the median ratio of the liquids' measured tensions to the calculated surface energies. On 46 pairs, changes were 0.73 J/m² off, against 0.84 for predicting none, but changes of substrate alone were no better than predicting none, and Fe, Co and Ni on silica came out about 1 J/m² too low. So the least change is supported only for a change of metal. A single contact angle, fitted to all pairs, does better, at 0.60. Pairs that reacted in the laboratory were left out, though some are allowed here, such as Ti on MgO. The angle was not scored, and the height and the barrier are unchecked. Three pairs that were found later, on Y₂O₃ and BaTiO₃, were missed by 0.4 to 0.6 J/m², and leave those figures nearly as they are. Only 16 of the listed crystals were compared, so the rest are unchecked, as are films of Sb, Bi and compounds.", "properties": {"work of adhesion": {"bar": "missed, with an error in a change of 0.73 J/m² where at most 0.45 was allowed, and 73% of signs right where 80% were needed", "least_change_taken_as_resolved": "0.8 J/m²"}}, "failed": {"a work of adhesion's change between two substrates": "an error in a change of 0.68 J/m², against a bar of 0.45 and 0.60 for predicting no change"}}, "work_of_adhesion_J_per_m2": 0.46, "work_to_part_J_per_m2": 0.46, "work_to_part_before_sides_relax_J_per_m2": 0.49, "work_to_part_by_PET_MAD_J_per_m2": 0.37, "given_back_as_sides_relax_J_per_m2": {"film": 0.02, "ceramic": 0.02}, "contact_angle_degrees": 91, "metal_surface_energy_J_per_m2": 0.47, "ceramic_surface_energy_mean_of_both_faces_J_per_m2": 1.98, "first_layer_above_highest_ceramic_atom_angstrom": 2.45, "first_layer_to_nearest_ceramic_atom": {"Tl–O": {"least_angstrom": 2.65, "mean_angstrom": 3.0, "film_atoms": 12, "film_atoms_near_the_least": 6, "near_means_within_angstrom": 0.35}, "Tl–Hf": {"least_angstrom": 3.4, "mean_angstrom": 3.8, "film_atoms": 12, "film_atoms_near_the_least": 4, "near_means_within_angstrom": 0.35}}, "in_the_top_angstrom_of_a_cell_of_the_bare_face": "2 O and 1 Hf", "area_angstrom2": 126.6, "film_principal_strains": [0.0199, -0.019], "angle_as_laid_between_film_shortest_in_plane_bond_and_face_shortest_repeat_degrees": 14.0, "k_mesh": [4, 2, 1], "electron_barrier_with_HSE06_edges_eV": 1.46, "ceramic_HSE06_gap_on_its_mesh_eV": 6.14, "barrier_range_over_the_middle_atoms_eV": 0.24, "barrier_definition": "The bulk's HSE06 conduction edge, lined up on the electrostatic potential at the slab's middle atoms, less the slab's r²SCAN+rVV10 Fermi level. The range is the span of those atoms' line-ups. That span is between single sites of a thin, relaxed slab, and isn't the mean's error. In 173 test designs the innermost atoms alone moved the mean by at most about 0.25 eV.", "bulk_HSE06_and_r2SCAN_edges_seconds_on_16_CPUs": 103, "crystals": ["HfO₂ is indexed in Pca21, with a = 5.230 Å, b = 5.018 Å, c = 5.045 Å, as DFT relaxed it. It started from the Materials Project's entry mp-685097, which PET-MAD relaxed first."], "structure_relaxed_by_PET_MAD": {"cell_angstrom": [[5.018, 5.045, 0.0], [-15.054, 10.09, 0.0], [0.0, 0.0, 32.137]], "elements": ["O", "O", "O", "O", "O", "O", "O", "O", "O", "O", "Hf", "Hf", "Hf", "Hf", "Hf", "Hf", "Hf", "Hf", "Hf", "Hf", "O", "O", "O", "O", "O", "O", "O", "O", "O", "O", "O", "O", "O", "O", "O", "O", "O", "O", "O", "O", "Hf", "Hf", "Hf", "Hf", "Hf", "Hf", "Hf", "Hf", "Hf", "Hf", "O", "O", "O", "O", "O", "O", "O", "O", "O", "O", "O", "O", "O", "O", "O", "O", "O", "O", "O", "O", "Hf", "Hf", "Hf", "Hf", "Hf", "Hf", "Hf", "Hf", "Hf", "Hf", "O", "O", "O", "O", "O", "O", "O", "O", "O", "O", "O", "O", "O", "O", "O", "O", "O", "O", "O", "O", "Hf", "Hf", "Hf", "Hf", "Hf", "Hf", "Hf", "Hf", "Hf", "Hf", "O", "O", "O", "O", "O", "O", "O", "O", "O", "O", "Tl", "Tl", "Tl", "Tl", "Tl", "Tl", "Tl", "Tl", "Tl", "Tl", "Tl", "Tl", "Tl", "Tl", "Tl", "Tl", "Tl", "Tl", "Tl", "Tl", "Tl", "Tl", "Tl", "Tl", "Tl", "Tl", "Tl", "Tl", "Tl", "Tl", "Tl", "Tl", "Tl", "Tl", "Tl", "Tl", "Tl", "Tl", "Tl", "Tl", "Tl", "Tl", "Tl", "Tl", "Tl", "Tl", "Tl", "Tl"], "positions_angstrom": [[-4.989, 11.354, 5.5], [0.029, 6.309, 5.5], [-4.989, 6.309, 5.5], [-10.007, 11.354, 5.5], [0.029, 1.264, 5.5], [-12.582, 9.019, 5.725], [-2.546, 9.019, 5.725], [-7.564, 9.019, 5.725], [2.472, 3.974, 5.725], [-2.546, 3.974, 5.725], [-8.83, 12.631, 6.446], [-3.812, 7.586, 6.446], [-8.83, 7.586, 6.446], [1.206, 2.541, 6.446], [1.206, 7.586, 6.446], [-11.243, 10.19, 6.627], [-6.225, 5.145, 6.627], [-6.225, 10.19, 6.627], [3.811, 5.145, 6.627], [-1.207, 5.145, 6.627], [-7.291, 11.757, 7.285], [-2.273, 6.712, 7.285], [-7.291, 6.712, 7.285], [-12.309, 11.757, 7.285], [-2.273, 1.667, 7.285], [-9.915, 13.908, 7.59], [-4.897, 8.863, 7.59], [-9.915, 8.863, 7.59], [0.121, 3.818, 7.59], [-4.897, 3.818, 7.59], [-9.905, 11.396, 8.073], [-4.887, 6.352, 8.073], [-4.887, 11.396, 8.073], [0.131, 1.307, 8.073], [0.131, 6.352, 8.073], [-12.265, 9.333, 8.456], [-2.229, 9.333, 8.456], [-7.247, 9.333, 8.456], [2.789, 4.288, 8.456], [-2.229, 4.288, 8.456], [-11.24, 7.609, 9.026], [-1.204, 7.609, 9.026], [-6.222, 7.609, 9.026], [-11.24, 12.653, 9.026], [-1.204, 2.564, 9.026], [-13.9, 10.125, 9.335], [-3.864, 10.125, 9.335], [-8.882, 10.125, 9.335], [1.154, 5.08, 9.335], [-3.864, 5.08, 9.335], [-7.889, 11.919, 9.875], [-2.871, 6.874, 9.875], [-7.889, 6.874, 9.875], [-12.907, 11.919, 9.875], [2.147, 6.874, 9.875], [-10.24, 8.826, 10.414], [-5.222, 3.781, 10.414], [-5.222, 8.826, 10.414], [-10.24, 13.871, 10.414], [-0.204, 3.781, 10.414], [-5.222, 11.348, 10.576], [-0.204, 6.303, 10.576], [-5.222, 6.303, 10.576], [-10.24, 11.348, 10.576], [-0.204, 1.258, 10.576], [-12.887, 9.355, 11.111], [-2.851, 9.353, 11.114], [-7.868, 9.351, 11.111], [2.167, 4.307, 11.115], [-2.85, 4.308, 11.11], [-8.872, 12.641, 11.615], [-3.853, 7.593, 11.614], [-8.875, 7.596, 11.616], [1.161, 2.55, 11.615], [1.162, 7.596, 11.617], [-11.224, 10.108, 11.934], [-6.205, 5.061, 11.934], [-6.21, 10.11, 11.933], [3.826, 5.066, 11.935], [-1.19, 5.065, 11.935], [-7.278, 11.803, 12.566], [-2.26, 6.76, 12.569], [-7.281, 6.755, 12.578], [-12.299, 11.806, 12.576], [-2.26, 1.713, 12.571], [-9.926, 13.878, 12.938], [-4.902, 8.833, 12.94], [-9.922, 8.834, 12.936], [0.115, 3.787, 12.941], [-4.904, 3.788, 12.937], [-9.935, 11.345, 13.413], [-4.915, 6.301, 13.413], [-4.915, 11.347, 13.407], [0.101, 1.257, 13.415], [0.102, 6.298, 13.41], [-12.316, 9.213, 13.716], [-2.272, 9.215, 13.728], [-7.298, 9.211, 13.725], [2.742, 4.176, 13.738], [-2.28, 4.167, 13.717], [-11.279, 7.614, 14.323], [-1.238, 7.611, 14.325], [-6.257, 7.616, 14.315], [-11.276, 12.661, 14.316], [-1.243, 2.573, 14.322], [-13.868, 10.068, 14.528], [-3.835, 10.067, 14.522], [-8.857, 10.066, 14.541], [1.173, 5.02, 14.54], [-3.834, 5.02, 14.537], [-7.587, 11.504, 15.306], [-2.557, 6.448, 15.309], [-7.583, 6.458, 15.32], [-12.588, 11.491, 15.319], [2.427, 6.48, 15.318], [-10.031, 8.771, 15.514], [-4.986, 3.707, 15.517], [-5.009, 8.786, 15.517], [-10.006, 13.807, 15.516], [-0.01, 3.74, 15.52], [1.493, 7.424, 17.869], [-7.708, 19.21, 18.389], [-1.876, 8.32, 18.317], [4.001, 9.932, 18.08], [-10.203, 16.666, 18.401], [-6.016, 12.542, 18.263], [-0.207, 14.189, 18.174], [0.633, 10.861, 18.35], [-9.399, 13.298, 18.081], [-3.508, 15.027, 18.375], [-2.696, 11.665, 18.085], [-6.896, 15.886, 18.057], [2.232, 9.2, 21.064], [-12.0, 15.961, 21.149], [-1.115, 10.064, 21.15], [-0.258, 6.693, 21.062], [-9.49, 18.481, 21.154], [-5.296, 14.268, 21.137], [-4.43, 10.893, 21.121], [1.399, 12.582, 21.16], [-8.612, 15.078, 21.105], [-7.773, 11.734, 21.158], [-1.938, 13.399, 21.134], [-6.11, 17.61, 21.109], [1.588, 7.368, 23.879], [-7.611, 19.139, 23.879], [-1.757, 8.209, 23.879], [4.097, 9.89, 23.879], [-10.12, 16.617, 23.879], [-5.939, 12.413, 23.879], [-0.084, 14.094, 23.879], [0.752, 10.731, 23.879], [-9.284, 13.254, 23.879], [-3.43, 14.935, 23.879], [-2.593, 11.572, 23.879], [-6.775, 15.776, 23.879], [2.146, 9.33, 26.637], [-12.072, 16.056, 26.637], [-1.2, 10.171, 26.637], [-0.363, 6.808, 26.637], [-9.563, 18.579, 26.637], [-5.381, 14.375, 26.637], [-4.545, 11.012, 26.637], [1.31, 12.693, 26.637], [-8.726, 15.216, 26.637], [-7.89, 11.852, 26.637], [-2.036, 13.534, 26.637], [-6.217, 17.738, 26.637]]}, "structure_relaxed_by_DFT": {"cell_angstrom": [[5.018, 5.045, 0.0], [-15.054, 10.09, 0.0], [0.0, 0.0, 32.137]], "elements": ["O", "O", "O", "O", "O", "O", "O", "O", "O", "O", "Hf", "Hf", "Hf", "Hf", "Hf", "Hf", "Hf", "Hf", "Hf", "Hf", "O", "O", "O", "O", "O", "O", "O", "O", "O", "O", "O", "O", "O", "O", "O", "O", "O", "O", "O", "O", "Hf", "Hf", "Hf", "Hf", "Hf", "Hf", "Hf", "Hf", "Hf", "Hf", "O", "O", "O", "O", "O", "O", "O", "O", "O", "O", "O", "O", "O", "O", "O", "O", "O", "O", "O", "O", "Hf", "Hf", "Hf", "Hf", "Hf", "Hf", "Hf", "Hf", "Hf", "Hf", "O", "O", "O", "O", "O", "O", "O", "O", "O", "O", "O", "O", "O", "O", "O", "O", "O", "O", "O", "O", "Hf", "Hf", "Hf", "Hf", "Hf", "Hf", "Hf", "Hf", "Hf", "Hf", "O", "O", "O", "O", "O", "O", "O", "O", "O", "O", "Tl", "Tl", "Tl", "Tl", "Tl", "Tl", "Tl", "Tl", "Tl", "Tl", "Tl", "Tl", "Tl", "Tl", "Tl", "Tl", "Tl", "Tl", "Tl", "Tl", "Tl", "Tl", "Tl", "Tl", "Tl", "Tl", "Tl", "Tl", "Tl", "Tl", "Tl", "Tl", "Tl", "Tl", "Tl", "Tl", "Tl", "Tl", "Tl", "Tl", "Tl", "Tl", "Tl", "Tl", "Tl", "Tl", "Tl", "Tl"], "positions_angstrom": [[-4.989, 11.354, 5.5], [0.029, 6.309, 5.5], [-4.989, 6.309, 5.5], [-10.007, 11.354, 5.5], [0.029, 1.264, 5.5], [-12.582, 9.019, 5.725], [-2.546, 9.019, 5.725], [-7.564, 9.019, 5.725], [2.472, 3.974, 5.725], [-2.546, 3.974, 5.725], [-8.83, 12.631, 6.446], [-3.812, 7.586, 6.446], [-8.83, 7.586, 6.446], [1.206, 2.541, 6.446], [1.206, 7.586, 6.446], [-11.243, 10.19, 6.627], [-6.225, 5.145, 6.627], [-6.225, 10.19, 6.627], [3.811, 5.145, 6.627], [-1.207, 5.145, 6.627], [-7.291, 11.757, 7.285], [-2.273, 6.712, 7.285], [-7.291, 6.712, 7.285], [-12.309, 11.757, 7.285], [-2.273, 1.667, 7.285], [-9.915, 13.908, 7.59], [-4.897, 8.863, 7.59], [-9.915, 8.863, 7.59], [0.121, 3.818, 7.59], [-4.897, 3.818, 7.59], [-9.905, 11.396, 8.073], [-4.887, 6.352, 8.073], [-4.887, 11.396, 8.073], [0.131, 1.307, 8.073], [0.131, 6.352, 8.073], [-12.265, 9.333, 8.456], [-2.229, 9.333, 8.456], [-7.247, 9.333, 8.456], [2.789, 4.288, 8.456], [-2.229, 4.288, 8.456], [-11.24, 7.609, 9.026], [-1.204, 7.609, 9.026], [-6.222, 7.609, 9.026], [-11.24, 12.653, 9.026], [-1.204, 2.564, 9.026], [-13.9, 10.125, 9.335], [-3.864, 10.125, 9.335], [-8.882, 10.125, 9.335], [1.154, 5.08, 9.335], [-3.864, 5.08, 9.335], [-7.889, 11.919, 9.875], [-2.871, 6.874, 9.875], [-7.889, 6.874, 9.875], [-12.907, 11.919, 9.875], [2.147, 6.874, 9.875], [-10.24, 8.826, 10.414], [-5.222, 3.781, 10.414], [-5.222, 8.826, 10.414], [-10.24, 13.871, 10.414], [-0.204, 3.781, 10.414], [-5.222, 11.348, 10.576], [-0.204, 6.303, 10.576], [-5.222, 6.303, 10.576], [-10.24, 11.348, 10.576], [-0.204, 1.258, 10.576], [-12.894, 9.375, 11.088], [-2.857, 9.374, 11.094], [-7.875, 9.371, 11.09], [2.159, 4.328, 11.09], [-2.858, 4.33, 11.088], [-8.883, 12.644, 11.65], [-3.859, 7.594, 11.648], [-8.883, 7.597, 11.652], [1.151, 2.552, 11.65], [1.154, 7.597, 11.654], [-11.24, 10.124, 11.958], [-6.216, 5.076, 11.96], [-6.224, 10.122, 11.956], [3.81, 5.08, 11.956], [-1.206, 5.075, 11.96], [-7.238, 11.86, 12.508], [-2.216, 6.816, 12.513], [-7.234, 6.814, 12.528], [-12.253, 11.866, 12.519], [-2.214, 1.772, 12.518], [-9.909, 13.914, 12.915], [-4.886, 8.864, 12.915], [-9.908, 8.87, 12.91], [0.129, 3.817, 12.917], [-4.886, 3.825, 12.913], [-9.902, 11.37, 13.397], [-4.88, 6.324, 13.41], [-4.888, 11.376, 13.373], [0.133, 1.285, 13.385], [0.144, 6.322, 13.37], [-12.322, 9.26, 13.697], [-2.26, 9.251, 13.711], [-7.291, 9.253, 13.716], [2.747, 4.212, 13.706], [-2.28, 4.206, 13.709], [-11.254, 7.666, 14.315], [-1.19, 7.647, 14.322], [-6.219, 7.656, 14.332], [-11.244, 12.702, 14.323], [-1.208, 2.615, 14.334], [-13.864, 10.115, 14.565], [-3.811, 10.112, 14.536], [-8.834, 10.109, 14.587], [1.203, 5.063, 14.567], [-3.814, 5.062, 14.602], [-7.578, 11.582, 15.24], [-2.491, 6.484, 15.252], [-7.593, 6.53, 15.242], [-12.579, 11.554, 15.248], [2.441, 6.533, 15.245], [-10.04, 8.789, 15.474], [-4.946, 3.666, 15.483], [-4.996, 8.824, 15.472], [-10.011, 13.828, 15.478], [-0.001, 3.774, 15.482], [1.502, 7.457, 17.793], [-7.654, 19.213, 17.958], [-1.882, 8.366, 17.985], [3.951, 10.033, 17.886], [-10.13, 16.69, 17.832], [-5.977, 12.472, 18.005], [-0.194, 14.205, 18.096], [0.578, 10.963, 17.828], [-9.3, 13.236, 17.971], [-3.474, 14.997, 17.988], [-2.704, 11.674, 17.984], [-6.813, 15.814, 17.84], [2.22, 9.268, 20.635], [-11.966, 15.996, 20.637], [-1.067, 10.1, 20.672], [-0.246, 6.732, 20.672], [-9.505, 18.509, 20.601], [-5.292, 14.322, 20.686], [-4.418, 10.94, 20.774], [1.432, 12.563, 20.684], [-8.635, 15.176, 20.681], [-7.767, 11.758, 20.729], [-1.966, 13.464, 20.749], [-6.151, 17.676, 20.685], [1.568, 7.355, 23.336], [-7.631, 19.126, 23.336], [-1.777, 8.196, 23.336], [4.077, 9.878, 23.336], [-10.14, 16.604, 23.336], [-5.958, 12.4, 23.336], [-0.104, 14.082, 23.336], [0.732, 10.718, 23.336], [-9.304, 13.241, 23.336], [-3.45, 14.922, 23.336], [-2.613, 11.559, 23.336], [-6.795, 15.763, 23.336], [2.126, 9.317, 26.094], [-12.091, 16.044, 26.094], [-1.219, 10.158, 26.094], [-0.383, 6.795, 26.094], [-9.582, 18.566, 26.094], [-5.401, 14.362, 26.094], [-4.564, 10.999, 26.094], [1.29, 12.68, 26.094], [-8.746, 15.203, 26.094], [-7.91, 11.839, 26.094], [-2.056, 13.521, 26.094], [-6.237, 17.725, 26.094]]}, "run_times": ["search of a film's placings with PET-MAD (168 atoms): 117 s on 16 vCPUs (AMD EPYC).", "r²SCAN+rVV10 relaxation of a slab, 5 runs (48 to 168 atoms): 69 to 1,063 s each on 16 vCPUs (AMD EPYC).", "r²SCAN+rVV10 levels of a slab (168 atoms): 299 s on 16 vCPUs (Intel Xeon)."]}